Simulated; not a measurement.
{"series": "Crystals of Cd with 2 ligands bound by 1 C", "what_changes": "the ligands, or the crystal's form", "about": "These values are gathered from the members' own records, and the series may have further members that aren't given here. A pair of members is compared in the methods that have both. The methods disagree on it if two put it in opposite orders, each by more than any stated margin, and it's otherwise too close to tell if one is within that margin. Signs are counted likewise. A percentage is null where the mean size is within the margin. Agreement between methods doesn't show that they're right.", "quantities": [{"quantity": "the static energy of sublimation, in kJ/mol", "methods_and_checks": ["Plane-wave PAW DFT in VASP 6.6.1, at 520 eV, without spin–orbit coupling. rev-vdW-DF2 relaxed the crystal, with its cell and in its starting symmetry unless a mode at Γ proved clearly unstable, and the free molecule. r²SCAN-D4, r²SCAN+rVV10 and, in all but the dearest crystals, PBE0-D4 are single points on those structures. The compound is taken to stay this crystal and to evaporate whole: melting, other crystal forms, the loss of a ligand and decomposition weren't calculated, so a value doesn't show that it can be sublimed. In a check against measurements, rev-vdW-DF2 met our marks for enthalpies and temperatures, but missed our mark for changes between like compounds. They're mostly halides, carbonyls, cyclopentadienyls and β-diketonates, with no amide or alkoxide. Some vibrations, single points and gases' shapes were redone after its first scores. On 69 measured crystals the enthalpy's mean error was 13% in rev-vdW-DF2, 13% in r²SCAN-D4, 19% in r²SCAN+rVV10 and 11% in PBE0-D4, with biases of +8%, +3%, +17% and +3%. Part of that is the measurements', as two of one compound differ by 13% on average, in the 39 that have several. In rev-vdW-DF2 the change between 92 like pairs was off by 14 kJ/mol (81% of its mean size), with the right sign in 40 of the 53 changes of 10 kJ/mol or more. On 29, the kelvins at which a measured pressure is reached were off by 8%, 12%, 8% and 12%, in that order of methods, and the pressures by a mean 1.0, 1.6, 1.0 and 1.7 powers of ten. For the 16 metal-organics, hypothetical packings included, log10 of the calculated pressure over the measured one averaged +1.2, +1.9, +0.1 and +2.4, and 9 M(acac)3's entropies of sublimation were 12 to 20% too high, which r²SCAN+rVV10's high enthalpies offset. Hypothetical packings were off by 24% in 25 enthalpies and 15% in 6 temperatures, in rev-vdW-DF2. The worst temperature, ZrBr4's, was off by -44%."], "members": [{"member": "Cd(Me)2 (Me is [CH3-]) in P2_1/c, COD 7119153", "note": "Free Cd(Me)2 has 1 mode under 15 cm⁻¹ in size. Unless it's only a group's turning, such a mode swings too far in the harmonic model, and each may overstate the pressure two to four times.", "rev-vdW-DF2": 48.7, "r²SCAN-D4": 59.5, "r²SCAN+rVV10": 64.9, "PBE0-D4": 53.4}, {"member": "Cd(C17H29)2 (C17H29 is CC(C)(C)c1cc(C(C)(C)C)[c-](C(C)(C)C)c1) in P2_1/c, COD 4074917", "rev-vdW-DF2": 162.1, "r²SCAN-D4": 137.9, "r²SCAN+rVV10": 164.3, "PBE0-D4": 129.6}], "agreement": {"margin": 2.0, "all methods": {"on_each_member's_sign": {"agree": 2, "disagree": 0}, "on_each_pair's_order": {"agree": 1, "disagree": 0}}, "r²SCAN-D4 against rev-vdW-DF2": {"on_each_member's_sign": {"agree": 2, "disagree": 0}, "on_each_pair's_order": {"agree": 1, "disagree": 0}, "mean_difference": -6.7, "mean_absolute_difference_as_percent_of_the_mean_size": 16.6, "mean_absolute_difference_in_changes_between_members_as_percent_of_their_mean_size": 30.9}, "r²SCAN+rVV10 against rev-vdW-DF2": {"on_each_member's_sign": {"agree": 2, "disagree": 0}, "on_each_pair's_order": {"agree": 1, "disagree": 0}, "mean_difference": 9.2, "mean_absolute_difference_as_percent_of_the_mean_size": 8.7, "mean_absolute_difference_in_changes_between_members_as_percent_of_their_mean_size": 12.3}, "PBE0-D4 against rev-vdW-DF2": {"on_each_member's_sign": {"agree": 2, "disagree": 0}, "on_each_pair's_order": {"agree": 1, "disagree": 0}, "mean_difference": -13.9, "mean_absolute_difference_as_percent_of_the_mean_size": 17.6, "mean_absolute_difference_in_changes_between_members_as_percent_of_their_mean_size": 32.8}}}]}